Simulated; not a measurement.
{"formula": "LuScO3", "space_group": "P6_3cm", "property": "spontaneous polarisation and its reversal", "method": {"name": "r²SCAN, by the Berry phase along a path from a relaxed non-polar structure, at 0 K", "program": "The DFT code, with our own scripts for that structure, the path, the branch and the barrier", "known_error": "In our tests on 22 ferroelectric phases, the polarisation at 0 K was typically 28% from the one measured at finite temperature and usually too high, by half or more in all five with barriers under 5 meV per atom. At worst it was 6.6 times the measured one in SrBi₂Ta₂O₉ and 3.5 times in Sn₂P₂S₆, or 1.9 and 2.3 times other published values, which we took up only after seeing those misses. No measurement tests the barrier or the field."}, "notes": ["The polarisation is the change from the reference, a non-polar structure halfway to the reversed crystal, on the one branch that the Berry phase follows over 5 points of a path from there to the crystal, which are interpolated and not relaxed. It is the charge that this route carries, and one that moves other atoms, or turns whole molecules, can give another size or the opposite sign.", "The reference was relaxed with its symmetry held, and is given with its own axes, origin and order of sites.", "The shifts of the crystal's sites run from the reference to the crystal, and are measured from the mean of the O atoms.", "The reference is the top of the path. Another route could be easier.", "The ideal field comes from the path's steepest slope of the energy against the polarisation, with the whole crystal turning over at once. Real crystals switch at far lower fields, by moving the walls between domains, if they don't break down first.", "Of four far references that were found, DFT was given only the two that a learned potential, PET-OMat, chose after relaxing each itself. No value here is the potential's.", "References were sought only in the crystal's primitive cell. An antipolar order that needs a larger cell wasn't tried, and could lie far lower, even below the crystal.", "The remaining notes are on the crystal's structure and ground state.", "The gap in r²SCAN is typically 20 to 30% too narrow, by our tests."], "caution": "Some of these results are doubtful; see the notes after them.", "values": {"spontaneous_polarisation_μC_per_cm2": 7.8, "switching_barrier_upper_bound_meV_per_atom": 2.3, "polar_well_depth_upper_bound_meV_per_atom": 2.3, "ideal_switching_field_upper_bound_MV_per_cm": 5.6, "its_components_along_the_axes_μC_per_cm2": {"c": 7.8}, "quanta_between_branches_μC_per_cm2": {"c": 50.0}, "shifts_along_the_polarisation_Å": {"Lu1": 0.0, "Lu2": 0.1, "Sc": 0.03, "O1": 0.05, "O2": -0.08, "O3": 0.02, "O4": 0.02}, "reference_band_gap_eV": 3.34, "reference_energy_above_the_crystal_meV_per_atom": 2.3, "reference_structure": {"space_group": "P-3c1", "cell": {"a": 6.079, "c": 12.13}, "sites": [["Lu", "2b", 0, 0, 0], ["Lu", "4d", "1/3", "2/3", 0.0207], ["Sc", "6f", 0.3333, 0, 0.25], ["O", "2a", 0, 0, 0.25], ["O", "4d", "1/3", "2/3", 0.2233], ["O", "12g", 0.0295, 0.3477, 0.4184]]}}, "structure": {"cell": {"a": 6.082, "c": 12.086}, "sites": [["Lu", "2a", 0, 0, 0], ["Lu", "4b", "1/3", "2/3", 0.0393], ["Sc", "6c", 0.3336, 0, 0.2729], ["O", "2a", 0, 0, 0.3013], ["O", "4b", "1/3", "2/3", 0.2504], ["O", "6c", 0.3055, 0, 0.1037], ["O", "6c", 0.3623, 0, 0.4405]], "relaxed_in": "r²SCAN", "starting_structure": "a calculated one from the Materials Project"}, "ground_state": {"method": "r²SCAN", "program": "dft", "energy_above_hull_meV_per_atom": 45, "magnetic_order": "none"}, "notes_on_the_results": {"notes": ["The path has a gap at every point that was calculated.", "Another reference, in space group P6_3/mmc, lies 14.6 meV per atom above the crystal. Its unrelaxed path's barrier is 14.6 meV per atom. It gives the same polarisation.", "The search went on to far references, which take a large shear, or a shift of over 1.2 Å for some atom or 0.56 Å as a root mean square. Their paths' values are printed only for comparison, since a real crystal may well not switch by so long a route.", "A far one, in space group C2/c, lies 256 meV per atom above the crystal. Its unrelaxed path's barrier is 396 meV per atom, and it carries 7.8 μC/cm²."]}, "run_times": {"this_property": ["r²SCAN relaxation, 6 runs (30 atoms): from 6 s (36 k-points, 5 steps) to 66 s (30 k-points, 23 steps) on 16 vCPUs (AMD EPYC), summing to 2.2 min.", "r²SCAN single point, 3 runs (30 atoms): from 12 s (108 k-points) to 21 s (96 k-points) on 16 vCPUs (AMD EPYC), summing to 52 s.", "r²SCAN single point, 2 runs: 11 s (10 atoms, 363 k-points) and 21 s (30 atoms, 108 k-points) on 4 vCPUs (AMD EPYC).", "r²SCAN single point with band energies, 3 runs (30 atoms): from 11 s (24 k-points, bands at 16 k-points) to 16 s (36 k-points, bands at 46 k-points) on 16 vCPUs (AMD EPYC), summing to 41 s.", "r²SCAN single point with band energies, 3 runs: from 6 s (10 atoms, 98 k-points, bands at 6 k-points) to 17 s (30 atoms, 36 k-points, bands at 4 k-points) on 4 vCPUs (AMD EPYC), summing to 35 s.", "r²SCAN single point with Berry-phase polarisation, 11 runs (30 atoms): from 16 s (32 k-points) to 28 s (48 k-points) on 4 vCPUs (AMD EPYC), summing to 3.7 min.", "r²SCAN single point with Berry-phase polarisation, 10 runs (30 atoms, 48 k-points): 10 to 20 s each on 16 vCPUs (AMD EPYC), summing to 2.6 min.", "The learned potential PET-OMat, screening of polarisation-switching paths (30 atoms, 4 paths): 28 s on 4 vCPUs (Intel Xeon).", "Together these used 2.1 vCPU-hours."]}}